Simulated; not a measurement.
{"formula": "Ti2O3", "space_group": "Cm", "property": "refractive index and optical absorption", "method": {"name": "r²SCAN+U by independent particles, moved to HSE06's gap, without excitons, local fields, phonons or spin–orbit coupling", "program": "dft", "known_error": "We have no test on magnets, and in our tests on 54 other crystals with direct gaps over 1.2 eV, it missed the refractive index measured below the gap by 3% on average."}, "notes": ["In a magnet one shift for all transitions is crude, and those within an ion's own shell, which colour many such crystals, are missing. Its magnetic order, with its orbitals, has less symmetry than the given structure, and so adds to any difference between polarisations. Domains, or warmth, would average that part out.", "HSE06 can hold up moments and open a false gap in a compound that is really a metal, as many with one d electron or a mixed valence are.", "The onsets share the error of HSE06's gap. In our tests on seven magnetic oxides of Ti or V, HSE06's gap was 0.9 to 2.2 eV wider than the measured one.", "The remaining notes are on the crystal's structure and ground state.", "r²SCAN+U can choose the wrong magnetic order, or give one to a crystal that really has none.", "A U can give moments to a compound with one d electron that really has none, as it does the metal SrVO₃, and VO₂, whose ions really pair."], "values": {"refractive_index_at_long_wavelengths": 2.28, "electronic_permittivity": 5.2, "refractive_index_at_589_nm": 2.54, "refractive_index_at_589_nm_by_polarisation": {"at 26° from a": 2.44, "at 26° from b": 2.53, "at 14° from c": 2.65}, "birefringence_at_long_wavelengths": 0.173, "birefringence_at_589_nm": 0.212, "abbe_number": null, "onset_of_direct_absorption_at_1_per_μm_eV": 1.98, "onset_above_band_gap_eV": 0.24, "onset_of_direct_absorption_at_10_per_μm_eV": 2.91, "direct_absorption_at_589_nm_per_μm": 1.7, "efficiency_of_an_ideal_solar_cell_0.5_μm_thick_by_direct_absorption_percent": 21.2}, "measured": ["Measured on Ti2O3 (R-3c): electronic permittivity 31.2 (in the basal plane, IR reflectance oscillator fit)."], "structure": {"cell": {"a": 13.804, "b": 3.092, "c": 5.19, "beta": 94.69}, "sites": [["Ti", "2a", 0, 0, 0], ["Ti", "2a", 0.1583, 0, 0.4226], ["Ti", "2a", 0.3681, 0, 0.4706], ["Ti", "2a", 0.7082, 0, 0.9319], ["O", "2a", 0.1176, 0, 0.7681], ["O", "2a", 0.2599, 0, 0.1667], ["O", "2a", 0.4338, 0, 0.806], ["O", "2a", 0.5992, 0, 0.1915], ["O", "2a", 0.7595, 0, 0.5928], ["O", "2a", 0.9352, 0, 0.3081]], "relaxed_in": "r²SCAN+U (U = 1.4 eV on Ti)", "starting_structure": "a calculated one from the Open Quantum Materials Database"}, "ground_state": {"method": "r²SCAN+U", "program": "dft", "energy_above_hull_meV_per_atom": 34, "magnetic_order": "antiferromagnetic"}, "notes_on_the_results": {"notes": ["Every transition is moved up by 0.78 eV, which makes the least direct gap 1.81 eV, as in HSE06. The band gap in HSE06 is 1.74 eV, and without phonons nothing is absorbed between the two.", "The transition across r²SCAN+U's least direct gap is weak: its Kane energy 2|p|²/m is 0.01 eV, as a mean over polarisations. No transition at that point up to 3.0 eV higher has a mean Kane energy of 1 eV.", "Some polarisation reaches 1 per μm at 1.86 eV, and at 2.16 eV all of them do, a spread of 0.30 eV. The first polarisation lies at 25° from b and the last at 45° from c, 76° apart.", "Up to 9 eV, the mean ε₂, smoothed by 0.1 eV, has a peak of 2.1 at 4.2 eV.", "Light of 589 nm lies above the direct gap, so the index there is the real part of a complex one, which we haven't tested and which can change fast with the wavelength. The mean index doesn't rise from 656 nm to 486, where it is 2.47 and 2.46, so it has no Abbe number.", "Sunlight (AM1.5G) offers 21.4 mA/cm² above the band gap of 1.74 eV, of which a film 500 nm thick on a mirror, with no reflection at its front, absorbs 16.1 by direct transitions. With only the radiative loss of a perfect absorber with that gap, a film's efficiency would be 21.2%.", "The remaining notes are on the crystal's structure and ground state.", "The crystal lies 34 meV per atom above another structure of this formula, one from OQMD in space group Immm.", "Another structure of this formula, one from the Materials Project in space group C2/c, lies 23 meV per atom below the crystal."]}, "run_times": {"this_property": ["HSE06 single point with band energies (20 atoms, 36 k-points, bands at 9 k-points, spin-polarised): 78 s on 16 vCPUs (AMD EPYC).", "r²SCAN+U single point with independent-particle optics (20 atoms, 168 k-points, 176 bands, k·p interpolation between the k-points, spin-polarised): 2.3 min on 16 vCPUs (AMD EPYC).", "r²SCAN+U single point with independent-particle optics (20 atoms, 168 k-points, 1 k-point for the optics, 65 empty bands, spin-polarised): 95 s on 16 vCPUs (AMD EPYC).", "Together these used 83 vCPU-minutes."]}}